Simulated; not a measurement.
{"formula": "RbTaO3", "space_group": "C2/m", "property": "point defect", "of": {"defect": "interstitial Rb"}, "method": {"name": "HSE06 supercell at one k-point, with the atoms held where r²SCAN left them after a search in PBEsol, and corrected for its size", "program": "VASP 6.6.1, with our DFT code for the band gap and the permittivities, and pydefect 0.10.1 for the correction"}, "notes": ["Charges from +1 to −1 were calculated, in a supercell of 60 atoms whose images lie 9.6 Å apart. There, at one mean-value k-point, away from Γ, VASP relaxed six defect structures with PBEsol, and then, with r²SCAN, the best at each charge that the defect held. A relaxation stops, often at its first step in the second functional, once it is predicted to gain under 4 meV more in the first or 8 meV in the second, and that gain is counted. One that runs out of steps may have up to 50 meV left. The size correction (after Kumagai and Oba) uses a static permittivity of 8 to 22 by axis.", "Only its likeliest places were calculated, so a lower one may have been missed. Only the nearest neighbours are listed, so longer bonds may be left out.", "In such a compound of Ta, HSE06's gap may be too wide as well as too narrow, and the levels' depths err with it.", "The remaining notes are on the crystal's structure and ground state.", "In a wide-gap oxide of Ti, V, Nb, Ta, Mo or W, the gap in r²SCAN is typically 0 to 15% below the measured edge of absorption, by our tests."], "caution": "Some of these results are doubtful; see the notes after them.", "structure": {"cell": {"a": 9.614, "b": 8.52, "c": 8.169, "beta": 95.06}, "sites": [["Rb", "4g", 0, 0.234, 0], ["Rb", "4i", 0.3382, 0, 0.2608], ["Ta", "4h", 0, 0.1894, 0.5], ["Ta", "4i", 0.2604, 0, 0.6959], ["O", "4i", 0.1227, 0, 0.448], ["O", "4i", 0.3315, 0, 0.909], ["O", "8j", 0.1135, 0.34, 0.3977], ["O", "8j", 0.1197, 0.1672, 0.7111]], "relaxed_in": "r²SCAN", "starting_structure": "a measured one from the Crystallography Open Database"}, "values": {"host_band_gap_eV": 5.13, "stable_charges": [1, 0], "further_charges_may_be_stable": true, "transition_levels": [{"charges": "+1/0", "above_valence_band_eV": null, "below_conduction_band_eV": null}]}, "ground_state": {"method": "r²SCAN", "program": "our DFT code", "energy_above_hull_meV_per_atom": 0, "magnetic_order": "none"}, "notes_on_the_results": {"notes": ["VASP then ran HSE06 on two of the defect's structures and on the perfect cell, with the atoms held. Those are the states that were stable in r²SCAN or might become so, and the hybrid hasn't tested any other charge. The valence-band top is the perfect cell's highest level, moved by r²SCAN's step from its k-point to the true top, and the gap of 5.1 eV is HSE06's by our DFT code. These values leave out spin–orbit coupling, which narrows the ground state's gap by 0.03 eV.", "As the Fermi level rises through the gap, the defect's charge goes from +1 to 0. (+1/0) isn't settled: at a charge of 0, the study in r²SCAN, with self-interaction taken out, traps its electron, and the hybrid binds it less than that study does, and by under 0.6 eV if at all, on a structure from that study. It isn't known whether the defect can turn negative.", "Counting from the valence-band top, the study from r²SCAN's energies, in the same gap, has (+1/0) at 4.58 eV. That study's energy at a charge of 0 isn't plain r²SCAN's, whose self-interaction tends to spread a carrier. The trapped electron's energy is taken from its orbital, as calculated in the same structure without that carrier. Not all of that study's levels are settled.", "At a charge of +1, it has 7 O at 2.76 to 3.31 Å and 2 Rb at 3.00 to 3.06 Å, and one Rb atom has moved 1.5 Å away from it.", "With self-interaction taken out, the study in r²SCAN traps an electron 0.55 eV from the conduction-band bottom, at a charge of 0. Methods can differ by half an eV or more on such a carrier, even on one structure.", "These further numbers aren't settled. A state at a charge of 0 isn't counted, since a carrier is bound less than in r²SCAN with its self-interaction taken out. If it is counted, then by HSE06's own states, at +1 and 0, (+1/0) lies 0.22 eV below the conduction-band bottom. The energy of so spread an electron depends on the cell. At its one k-point, the perfect crystal's lowest empty level lies 0.03 eV above the conduction-band bottom, and the electron gains up to 0.13 eV by exchange with itself.", "No starting structure put a second electron into the first one's distortion, so a state with two may lie lower than any here, which would deepen its level or add one."], "on_the_method": {"known_error": "This sort of defect wasn't checked systematically, but donors' levels deeper than 0.1 eV were 0.3 eV from measured ones on average, and anion vacancies' 0.5 eV."}}, "run_times": {"this_property": ["Our DFT code, r²SCAN single point (20 atoms, 32 k-points): 14 s on 4 vCPUs (Intel Xeon 6975P-C).", "Our DFT code, HSE06 single point with band energies (20 atoms, 18 k-points, bands at 4 k-points): 80 s on 16 vCPUs (AMD EPYC).", "Our DFT code, r²SCAN single point with band energies (20 atoms, 75 k-points, bands at 4 k-points): 17 s on 4 vCPUs (Intel Xeon Platinum 8488C).", "Our DFT code, r²SCAN DFPT Γ-point phonons, permittivity and Born charges with their ground state (20 atoms, 32 k-points, further k-points of its own for the field's response): 31 s on 16 vCPUs (AMD EPYC).", "pydefect, finite-size charge corrections, 14 runs: 2 to 5 s each on 4 vCPUs (AMD EPYC), summing to 41 s.", "Its runs, timed or not, include those on the perfect crystal, and the semilocal search for the defect's structures."]}}